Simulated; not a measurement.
{"formula": "Sr2LaIn3", "space_group": "Cmmm", "property": "phonon-limited electrical resistivity", "method": {"name": "An attempt at harmonic phonons and their coupling to the electrons by linear response in r²SCAN, without spin–orbit coupling, and then at the Boltzmann equation, whose result our own script scales to the converged plasma energy", "program": "dft", "known_error": "In our tests, several metals that have been made had an imaginary phonon in PBEsol, and of the 48 that didn't, three had one in r²SCAN."}, "caution": "Some of these results are doubtful; see the notes after them.", "values": {"resistivity_300K_microohm_cm": null}, "structure": {"cell": {"a": 5.678, "b": 17.08, "c": 8.047}, "sites": [["Sr", "2a", 0, 0, 0], ["Sr", "2d", 0, 0, 0.5], ["Sr", "4i", 0, 0.3333, 0], ["La", "4j", 0, 0.3397, 0.5], ["In", "4l", 0, 0.5, 0.2485], ["In", "8n", 0, 0.1708, 0.2606]], "relaxed_in": "r²SCAN", "starting_structure": "a calculated one from the Alexandria database"}, "ground_state": {"method": "r²SCAN", "program": "dft", "energy_above_hull_meV_per_atom": 26, "magnetic_order": "none"}, "notes_on_the_results": {"notes": ["No value is given. Its phonons are real at the calculated wavevectors but come out imaginary between them, as they do in a crystal that is nearly unstable, or on a mesh that is too coarse. One such is 1.5i meV, which may be a real instability or the interpolation's fault. There were 3 runs, in which the phonons' mesh, the k-points and the Fermi surface's mesh stood for supercells of the following widths. At 12, 36 and 96 Å, some phonons came out imaginary between the calculated wavevectors, and λ was 0.52. At 15, 29 and 116 Å, the same happened. At 16, 32 and 97 Å, some phonons came out imaginary between the calculated wavevectors. No larger mesh was tried, by our limits on a calculation's memory and time. The last run that gave numbers is the one at 15, 29 and 116 Å.", "The run's numbers follow all the same. They may be far off.", "The DFT code relaxed the crystal again in r²SCAN, where its volume is 0.2% larger. Linear response gave its harmonic phonons and their coupling to the electrons, on a mesh that stands for a supercell 15 Å wide. The electrons' smearing of 0.4 eV, with which the phonons were calculated, can hide a weak charge-density wave. For the sums over the Fermi surface, the phonons and their coupling were interpolated onto a much denser mesh.", "By the Boltzmann equation, phonons give a perfect crystal 53.5 μΩ cm at 300 K, as the inverse of its mean conductivity. It is 64.0 along a, 52.0 along b and 47.0 along c.", "Carriers, in r²SCAN: a plasma energy of 3.56 eV, 0.48 states per eV per atom at the Fermi level, and a root mean square speed of 0.57 × 10⁶ m/s. The plasma energy is a root mean square over directions. It is 3.14 along a, 3.55 along b and 3.95 along c.", "Scattering: λ = 0.52, and λ_tr = 0.57 with each collision counted by how much it turns the current. Half of λ_tr comes from phonons under 5.8 meV. The lifetime, by Drude's formula, is 7.23 fs.", "In μΩ cm, the resistivity is 1207 λ_tr over the square of the plasma energy in eV, times 0.99 for how fully 300 K excites the phonons, and times 0.99 for the rest: the current favours the states that scatter least, and the bands change within kT of the Fermi level. With only the temperature and the phonons' excitation changed, as in Ziman's formula, it rises by 0.339% per K at 300 K, and falls to 12.2 μΩ cm at 77 K, where that formula errs high. Half of the resistivity at 77 K comes from phonons under 5.4 meV.", "The mean free path, weighted by the current, is 5.01 nm. A square wire 8 nm wide along c, the best of three directions at right angles, would have 59.3 μΩ cm, if its walls scatter every electron diffusely. Wires in other directions may differ: in our two tests on cubic metals, they gave up to 7% more in NiAl, and about twice as much in ReO₃.", "By Drude's formula, the resistivity is scaled from the plasma energy on the Fermi surface's mesh to the converged one. The mean free path isn't scaled, and its change with the mesh isn't given. With an eighth of the points on the mesh for the Fermi surface, the resistivity comes out 2% lower, and changes by up to 4% along single directions, and the wire's differs by 4%. The full mesh's density of states is within 3% of the converged one. These numbers are from the run at 15, 29 and 116 Å. At q = (0, 1, 0), q = (0.5, 0.5, 0) and q = (0.5, 0.5, 0.5) in the reciprocal axes of the cell that is given, where a distortion would double the primitive cell, the phonons are merely interpolated, so an instability there could be missed. The usual correction of the interpolated phonons, from a finer mesh of k-points, couldn't be had, so they are interpolated plainly, which can put λ a fifth or more off."]}, "run_times": {"this_property": ["r²SCAN single point (12 atoms, 24 k-points): 9 s on 4 vCPUs (Intel Xeon).", "r²SCAN single point (12 atoms, 216 k-points): 11 s on 16 vCPUs (Intel Xeon).", "r²SCAN relaxation (12 atoms, 120 k-points, 4 steps): 13 s on 16 vCPUs (Intel Xeon).", "r²SCAN DFPT electron–phonon coupling with its ground state, Boltzmann resistivity and Eliashberg equations, 2 runs (12 atoms, 6-point q-mesh, 3,072-point fine k- and q-mesh): 49 min (48 k-points) and 52 min (162 k-points) on 60 vCPUs (Intel Xeon).", "r²SCAN DFPT electron–phonon coupling with its ground state, Boltzmann resistivity and Eliashberg equations, completed despite an imaginary phonon (12 atoms, 80 k-points, 10-point q-mesh, 2,160-point fine k- and q-mesh): 77 min on 60 vCPUs (Intel Xeon).", "Together these used 177 vCPU-hours."]}}